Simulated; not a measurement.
{"formula": "Ba2MgTeO6", "space_group": "Fm-3m", "property": "relaxed structure and formation energy", "method": {"name": "r²SCAN", "program": "dft", "known_error": "On oxides and halides in our tests, it missed measured formation enthalpies by 0.07 eV per atom and volumes by 1% on average. Its competing phases and elements may have used any of our builds. Put on one zero, their energies agreed within 0.13 meV per atom in nine of ten, but about one magnetic run in fifty ended in another state."}, "notes": ["A learned potential took the relaxation's first steps, and DFT finished it. No distortion of lower symmetry was looked for, except any that an order of spins or orbitals brings, so the crystal may be unstable against one.", "The values with spin–orbit coupling rest on a further run, with no atom moved. All the others leave it out.", "The hull is built from a list of measured and predicted phases of these elements, in the same method. Most of those were relaxed by a learned potential and then loosely by DFT, which in a few left the potential's cell as it was.", "The formation energy is relative to bcc Ba, hcp Mg, trigonal Te and O₂ molecules.", "Our list of phases has no other structure of this formula, so none was compared.", "The gap in r²SCAN is typically 20 to 30% too narrow, by our tests."], "values": {"formation_energy_eV_per_atom": -2.521, "energy_above_hull_meV_per_atom": 0, "cohesive_energy_eV_per_atom": 5.03, "band_gap_eV": 2.91, "gap_is_direct": true, "least_direct_gap_eV": 2.91, "density_g_per_cm3": 6.44, "volume_Å3_per_atom": 13.47, "magnetic_order": "none", "formation_energy_with_spin_orbit_eV_per_atom": -2.513, "band_gap_with_spin_orbit_eV": 2.91, "least_direct_gap_with_spin_orbit_eV": 2.91, "dimensions_of_bonding": 3, "is_polar": false, "nearest_neighbours_Å": {"Te–O": 1.94, "Mg–O": 2.13, "Ba–O": 2.88}, "neighbours": {"Ba": "12 O at 2.88 Å [BaO₁₂ cuboctahedron]", "Mg": "6 O at 2.13 Å [MgO₆ octahedron]", "Te": "6 O at 1.94 Å [TeO₆ octahedron]", "O": "1 Te at 1.94 Å, 1 Mg at 2.13 Å and 4 Ba at 2.88 Å"}, "shortest_distances_of_other_pairs_Å": {"Ba–Mg": 3.52}, "lowest_mixture_of_other_formulas": [{"formula": "Ba3TeO6", "space_group": "P-1", "share_of_atoms": 0.667, "formation_energy_eV_per_atom": -2.497, "structure_is_by_analogy": true}, {"formula": "Mg3TeO6", "space_group": "R-3", "share_of_atoms": 0.333, "formation_energy_eV_per_atom": -2.336, "structure_is_from": "the Materials Project"}], "energy_above_that_mixture_meV_per_atom": -77}, "structure": {"cell": {"a": 8.138}, "sites": [["Ba", "8c", 0.25, 0.25, 0.25], ["Mg", "4a", 0, 0, 0], ["Te", "4b", 0.5, 0.5, 0.5], ["O", "24e", 0.2617, 0, 0]], "relaxed_in": "r²SCAN", "before_relaxation": {"source": "a calculated one from the Materials Cloud three-dimensional crystals database, as copied in the data set Massive Atomic Diversity", "space_group": "Fm-3m", "cell": {"a": 8.175}, "sites": [["Ba", "8c", 0.25, 0.25, 0.25], ["Mg", "4a", 0, 0, 0], ["Te", "4b", 0.5, 0.5, 0.5], ["O", "24e", 0.2568, 0, 0]]}}, "notes_on_the_results": {"notes": ["Through its 12 O, Ba shares faces with 6 Ba, 4 Mg and 4 Te, and corners with 12 Ba. Through its 6 O, Mg shares faces with 8 Ba, and corners with 6 Te. Through its 6 O, Te shares faces with 8 Ba, and corners with 6 Mg.", "The relaxed crystal is itself among the listed phases, one from OQMD.", "No moments survive from a start with parallel spins.", "The band gap is direct, at Γ."]}, "run_times": {"relaxation_and_ground_state": ["r²SCAN single point, 3 runs (10 atoms): from 3 s (4×4×4 k-mesh) to 15 s (4×4×4 k-mesh, spin-polarised) on 4 vCPUs, summing to 23 s.", "r²SCAN relaxation (10 atoms, 4×4×4 k-mesh, 5 steps): 7 s on 4 vCPUs (Intel Xeon Platinum 8375C).", "r²SCAN single point with band energies, 2 runs (10 atoms, 4×4×4 k-mesh): 4 s (bands at 2 k-points) and 9 s (bands at 32 k-points) on 4 vCPUs (AMD EPYC 9R45).", "r²SCAN+SOC single point with band energies (10 atoms, 4×4×4 k-mesh, bands at 7 k-points): 7 s on 4 vCPUs (AMD EPYC 9R45).", "Together these used 3.3 vCPU-minutes."]}}